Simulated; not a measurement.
{"formula": "Ca3Ir2Ga2", "space_group": "Pbcm", "property": "relaxed structure and formation energy", "method": {"name": "r²SCAN", "program": "our DFT code", "known_error": "On alloys and other crystals with few anions or none in our tests, it missed measured formation enthalpies by 0.05 eV per atom and volumes by 1.5% on average. Its competing phases and elements may have used any of our builds. Put on one zero, their energies agreed within 0.13 meV per atom in nine of ten, but about one magnetic run in fifty ended in another state."}, "notes": ["A learned potential took the relaxation's first steps, and DFT finished it. No distortion of lower symmetry was looked for, except any that an order of spins or orbitals brings, so the crystal may be unstable against one.", "The values with spin–orbit coupling rest on a further run, with no atom moved. All the others leave it out. In our tests on six compounds, our DFT code and VASP differed by 0.01 eV per atom on average in the coupling's effect on the formation energy.", "The hull is built from a list of measured and predicted phases of these elements, in the same method. Most of those were relaxed by a learned potential and then loosely by DFT, which in a few left the potential's cell as it was.", "In our tests the cohesive energies of 22 transition metals missed by 0.4 eV per atom on average, and a compound carries its elements' errors in proportion.", "The states at the Fermi level are averaged over about 0.1 eV.", "A label such as Ca1 counts that element's sites, in the structure's order.", "The formation energy is relative to fcc Ca, fcc Ir and α-Ga.", "Our list of phases has no other structure of this formula, so none was compared."], "structure": {"cell": {"a": 5.756, "b": 7.775, "c": 13.787}, "sites": [["Ca", "4d", 0.1279, 0.2413, 0.25], ["Ca", "8e", 0.3591, 0.6068, 0.5963], ["Ir", "8e", 0.1436, 0.5262, 0.0926], ["Ga", "4c", 0.0959, 0.25, 0], ["Ga", "4d", 0.3364, 0.5856, 0.25]], "relaxed_in": "r²SCAN", "before_relaxation": {"source": "a calculated one from the Alexandria database", "space_group": "Pbcm", "cell": {"a": 5.783, "b": 7.842, "c": 13.896}, "sites": [["Ca", "4d", 0.1266, 0.2433, 0.25], ["Ca", "8e", 0.3583, 0.6062, 0.5962], ["Ir", "8e", 0.1445, 0.5268, 0.0932], ["Ga", "4c", 0.0987, 0.25, 0], ["Ga", "4d", 0.3398, 0.5885, 0.25]]}}, "values": {"formation_energy_eV_per_atom": -0.649, "energy_above_hull_meV_per_atom": 0, "cohesive_energy_eV_per_atom": 4.39, "band_gap_eV": 0.0, "states_at_fermi_level_per_eV_per_atom": 0.38, "unenhanced_sommerfeld_coefficient_mJ_per_K2_per_mol_of_atoms": 0.9, "density_g_per_cm3": 6.93, "volume_Å3_per_atom": 22.04, "magnetic_order": "none", "formation_energy_with_spin_orbit_eV_per_atom": -0.633, "band_gap_with_spin_orbit_eV": 0.0, "states_at_fermi_level_with_spin_orbit_per_eV_per_atom": 0.43, "dimensions_of_bonding": 3, "is_polar": false, "nearest_neighbours_Å": {"Ir–Ga": 2.48, "Ca–Ga": 2.93, "Ca–Ir": 2.95}, "neighbours": {"Ca1": "5 Ga (2 at 2.93, 1 at 3.31 and 2 at 3.45 Å), 4 Ir (2 at 3.10 and 2 at 3.15 Å) and 4 Ca (2 at 3.69 and 2 at 3.71 Å)", "Ca2": "4 Ir at 2.95 to 3.11 Å, 5 Ga at 3.13 to 3.58 Å and 4 Ca at 3.47 to 3.71 Å", "Ir": "3 Ga (1 at 2.48, 1 at 2.51 and 1 at 2.56 Å), 6 Ca at 2.95 to 3.15 Å and 1 Ir at 3.07 Å", "Ga1": "4 Ir (2 at 2.51 and 2 at 2.56 Å) and 8 Ca at 3.14 to 3.58 Å", "Ga2": "2 Ir at 2.48 Å (122° apart) and 7 Ca at 2.93 to 3.31 Å"}, "lowest_mixture_of_other_formulas": [{"formula": "Ca3Ir2Ga3", "space_group": "Pnma", "share_of_atoms": 0.635, "formation_energy_eV_per_atom": -0.697, "structure_is_from": "the Materials Project"}, {"formula": "Ca2Ir2Ga", "space_group": "Immm", "share_of_atoms": 0.238, "formation_energy_eV_per_atom": -0.639, "structure_is_from": "OQMD"}, {"formula": "Ca3Ir", "space_group": "Pnma", "share_of_atoms": 0.127, "formation_energy_eV_per_atom": -0.327, "structure_is_from": "Alexandria"}], "energy_above_that_mixture_meV_per_atom": -13}, "notes_on_the_results": {"notes": ["The relaxed crystal is itself among the listed phases, one from Alexandria.", "No lower state came from starting with parallel or opposed spins."]}, "run_times": {"relaxation_and_ground_state": ["The learned potential PET-MAD, first guess at the structure, which DFT may not use (28 atoms): 16 s on 4 vCPUs (Intel Xeon).", "Our DFT code, r²SCAN single point, 9 runs: from 35 s (28 atoms, 60 k-points, light settings) to 2.8 min (28 atoms, 60 k-points, spin-polarised, light settings) on 4 vCPUs, summing to 14 min.", "Our DFT code, r²SCAN single point, 2 runs (28 atoms, light settings): 9 s (64 k-points) and 30 s (60 k-points, spin-polarised) on 16 vCPUs (AMD EPYC).", "Our DFT code, r²SCAN relaxation (28 atoms, 60 k-points, 5 steps): 27 s on 16 vCPUs (Intel Xeon).", "Our DFT code, r²SCAN single point with band energies (28 atoms, 105 k-points, bands at 88 k-points): 38 s on 16 vCPUs (AMD EPYC).", "Our DFT code, r²SCAN single point with density of states (28 atoms, 40 k-points, 320-point k-mesh for the density of states): 4 s on one H100 GPU.", "Our DFT code, r²SCAN+SOC single point with density of states (28 atoms, 40 k-points, 320-point k-mesh for the density of states): 7 s on one H100 GPU.", "Together these used 86 vCPU-minutes and 11 s of an H100."]}}